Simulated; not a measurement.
{"formula": "AgTi2Te4", "space_group": "P-1", "property": "orbital make-up of the electronic states", "method": {"name": "r²SCAN+rVV10, with Löwdin's projections of the states", "program": "our DFT code", "known_error": "In our tests on 61 crystals, our DFT code and VASP agreed within 0.05 eV on a centre and 1 point on a share nine times in ten, but another choice of orbitals often changes a share by 10 to 60% of itself, and typically moves a centre by 0.1 eV, or by 0.3 for an early metal's d and 0.7 for a metal's p."}, "notes": ["Our DFT code projects the states on free atoms' orbitals, made orthogonal by Löwdin's method, and our own script averages over energy, so counts and shares are approximate.", "A shell's centre is the mean energy of the middle 80% of its filled states, over all its element's atoms, and its marks are the means around their 10% and 90% points. Its count includes its share of the bonds, so a formally empty shell has one too.", "Energies are from the Fermi level, and states are counted down to −12 eV, or −17 for Ti 3d, Te 5s and Te 5p. A shell may have gaps between its marks, so its centre is a mean and needn't be a level. Weight in a distant band can pull a mark far out, and the centre too.", "Densities of states are of both spins, and are converged to about 5%, except beside narrow peaks and in dips. Those at the Fermi level are averaged over about 0.1 eV, so beside a steep edge they take in its tail.", "The rest of the states lies in shells that aren't named, such as most elements' outer s, or in no orbital, as between the atoms. Most metals' empty p shells aren't projected on, so their neighbours' counts and shares take in part of that weight.", "These states are calculated without spin–orbit coupling, which would split Te 5p.", "The remaining notes are on the crystal's structure and ground state.", "r²SCAN+rVV10 can give a metal moments that are too large, or that the real one lacks, and can choose the wrong order."], "caution": "The crystal's structure or ground state is in some doubt; see the notes after the results.", "structure": {"cell": {"a": 3.911, "b": 6.883, "c": 7.724, "alpha": 115.5, "beta": 103.18, "gamma": 90.61}, "sites": [["Ag", "1a", 0, 0, 0], ["Ti", "2i", 0.2127, 0.2809, 0.4934], ["Te", "2i", 0.1461, 0.4679, 0.24], ["Te", "2i", 0.3662, 0.0318, 0.7202]], "relaxed_in": "r²SCAN+rVV10", "starting_structure": "a calculated one from the Alexandria database"}, "values": {"filled_shells": {"Ag 4d": {"electrons_per_atom": 9.9, "centre_eV": -4.6, "lower_mark_eV": -5.3, "upper_mark_eV": -3.0}, "Ti 3d": {"electrons_per_atom": 2.8, "centre_eV": -2.11, "lower_mark_eV": -5.5, "upper_mark_eV": -0.3}, "Te 5s": {"electrons_per_atom": 1.8, "centre_eV": -11.42, "lower_mark_eV": -12.2, "upper_mark_eV": -8.7}, "Te 5p": {"electrons_per_atom": 4.5, "centre_eV": -3.02, "lower_mark_eV": -5.2, "upper_mark_eV": -1.1}}, "states_at_the_fermi_level_per_eV_per_atom": 0.18, "mean_states_per_eV_per_atom_in_ranges_from_the_fermi_level": {"−1.5 to 0 eV": 0.5, "−0.3 to 0 eV": 0.42, "0 to 0.3 eV": 0.25, "0 to 1.5 eV": 0.86}, "shares_at_the_fermi_level_percent": {"Ti 3d": 52, "Te 5p": 40, "Ag 4d": 3, "Te 5s": 1, "the rest": 4}, "states_at_the_fermi_level_per_eV_per_atom_of_its_element": {"Ag 4d": 0.038, "Ti 3d": 0.32, "Te 5s": 0.003, "Te 5p": 0.12}}, "ground_state": {"method": "r²SCAN+rVV10", "program": "our DFT code", "energy_above_hull_meV_per_atom": 47, "magnetic_order": "antiferromagnetic", "kind_of_order_is_decided_in_this_method": false}, "notes_on_the_results": {"notes": ["Within 1.5 eV of the Fermi level the density of states, per eV and atom and averaged over about 0.1 eV, is highest (1.52) at +1.40 eV. Within 1.5 eV of the Fermi level it is lowest (0.16) at +0.05 eV.", "The remaining notes are on the crystal's structure and ground state.", "The crystal's relaxation began in space group C2/m with 7 atoms in the primitive cell, and didn't keep that symmetry.", "The magnetic order is undecided, since the lowest states are too close to rank with confidence.", "The pattern of the opposed spins is in doubt, since the order that was lowest in rougher runs seems to lack a change of structure by which the ground state gained.", "Against the structure on which the magnetic orders were first compared, the lowest one's relaxation strains the crystal by up to 1.8% and shifts atoms by up to 0.13 Å."]}, "run_times": {"this_property": ["Our DFT code, r²SCAN+rVV10 single point with density of states (14 atoms, 180 k-points, 1,100-point k-mesh for the density of states, spin-polarised): 3.7 min on 16 vCPUs (AMD EPYC)."]}}